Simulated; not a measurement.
{"formula": "ZnCoF6", "space_group": "P-31c", "property": "magnetic ordering temperature, exchange couplings and magnons", "method": {"name": "r²SCAN+U (U = 2.3 eV on Co) fit to collinear orders' energies, with a classical Monte Carlo", "program": "The DFT code and UppASD 6.0.2", "known_error": "On oxides and fluorides with a U it was mostly too low, and came within a quarter of the measured ordering temperature for 7 of 9 in our first test but only 1 of 11 in a second, where it gave 0.1 to 2 times the measured one, and it was far too high for a ferromagnetic iodide."}, "notes": ["These values belong to the calculated collinear order, which may well not be the real one, and another order would have others.", "The couplings are from the energies of collinear orders, with the relaxed crystal held. 11 runs were made, in cells of up to 32 atoms. The k-meshes have 30 to 75 points.", "The model leaves out anisotropy, which can hold a collinear order against a small gain.", "The Curie–Weiss temperature is much rougher than an ordering temperature, and can have the wrong sign where couplings compete.", "A coupling's neighbours are the number of such pairs that an atom of its first site has, on average.", "With the same couplings, quantum spins S would have mean-field and Curie–Weiss temperatures (S + 1)/S times as large as these classical ones.", "With a U the couplings and magnons may still be too strong. Classical spins order too low, which can hide that in the temperature.", "The remaining notes are on the crystal's structure and ground state.", "In our tests on five chlorides and bromides, the gap in r²SCAN with a U was up to 1.5 eV too narrow. We have tested no fluoride, whose gap may be several eV too narrow.", "r²SCAN+U can choose the wrong magnetic order, or give one to a crystal that really has none."], "caution": "Some of these results are doubtful; see the notes after them.", "values": {"neel_temperature_K": null, "mean_field_temperature_K": null, "curie_weiss_temperature_K": -8.8, "model_keeps_the_order": false, "magnon_bandwidth_meV": null, "mean_spins_with_what_they_induce_μB": {"Co": 1.0}, "chief_couplings": [{"pair": "Co–Co", "distance_Å": 4.43, "neighbours": 2, "spins": "opposed", "J_meV": -0.95}, {"pair": "Co–Co", "distance_Å": 4.79, "neighbours": 6, "spins": "67% opposed", "J_meV": -0.08}, {"pair": "Co–Co", "distance_Å": 6.52, "neighbours": 6, "spins": "33% opposed", "J_meV": 0.02}, {"pair": "Co–Co", "distance_Å": 8.85, "neighbours": 2, "spins": "parallel", "J_meV": 0.0}]}, "structure": {"cell": {"a": 4.792, "c": 8.855}, "sites": [["Zn", "2c", "1/3", "2/3", 0.25], ["Co", "2b", 0, 0, 0], ["F", "12i", 0.0105, 0.311, 0.1163]], "relaxed_in": "r²SCAN+U (U = 2.3 eV on Co)", "starting_structure": "a calculated one from the Alexandria database"}, "ground_state": {"method": "r²SCAN+U", "program": "dft", "energy_above_hull_meV_per_atom": 9, "magnetic_order": "antiferromagnetic"}, "notes_on_the_results": {"notes": ["They are fitted to E = −Σ J e·e over pairs of unit vectors, so a positive J favours parallel spins. There are 4 couplings, out to 8.9 Å, which take in those of longer bonds. The fit has no separate term for 2 bonds within that reach, the shortest at 6.52 Å, so their couplings are either missing or taken in by others. The fit misses the energies by 0.00 meV per spin, where those energies span 2.2 meV per spin.", "All of one atom's couplings add up to: Co +2.09 meV. In such a sum each counts as positive where it favours this order. In the model, parallel spins lie 2.2 meV per spin above this order, with the structure held.", "Cooled in UppASD, the model ends in a spiral or canted state, 0.05 meV per spin below this order. That gain is 4.5% of the cooled state's energy. In that state the Co–Co pairs at 4.79 Å that are parallel in this order have a mean cosine of −0.50, and the Co–Co pairs at 4.79 Å that are opposed in this order have a mean cosine of −0.50.", "In a classical Monte Carlo (UppASD) the cooled state orders at 3.3 K, against 8.5 K in mean field. Since that state isn't the collinear order that was calculated, neither of its temperatures is given as a value.", "The remaining notes are on the crystal's structure and ground state.", "The crystal lies 9 meV per atom above another structure of this formula, one from the Materials Project in space group R-3."]}, "run_times": {"this_property": ["r²SCAN+U single point, 9 runs (32 atoms, spin-polarised): from 9 s to 15 s (both of those: 36 k-points) on 16 vCPUs, summing to 1.8 min.", "r²SCAN+U single point, 2 runs (16 atoms, 75 k-points, spin-polarised): 6 to 7 s each on 4 vCPUs (AMD EPYC).", "UppASD, classical Heisenberg Monte Carlo temperature scan with the model's ground state (4 spins and 32 couplings per cell, supercells of some thousands of spins): 22 s on 16 vCPUs (Intel Xeon).", "Together these used 35 vCPU-minutes."]}}